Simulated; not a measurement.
{"formula": "K2S2O5", "space_group": "P2_1/m", "property": "orbital make-up of the electronic states", "method": {"name": "r²SCAN, with Löwdin's projections of the states", "program": "our DFT code", "known_error": "In our tests on 61 crystals, our DFT code and VASP agreed within 0.05 eV on a centre and 1 point on a share nine times in ten, but another choice of orbitals often changes a share by 10 to 60% of itself, and typically moves a centre by 0.1 eV, or by 0.3 for an early metal's d and 0.7 for a metal's p."}, "notes": ["Our DFT code projects the states on free atoms' orbitals, made orthogonal by Löwdin's method, and our own script averages over energy, so counts and shares are approximate.", "A shell's centre is the mean energy of the middle 80% of its filled states, over all its element's atoms, and its marks are the means around their 10% and 90% points. Its count includes its share of the bonds, so a formally empty shell has one too.", "What a shell has below the lowest energy that is counted, as in the 2s bands of N, O and F, is left out, so its count can be short.", "Energies are from the valence-band top, and states are counted down to −12 eV, or −17 for K 3p. A shell may have gaps between its marks, so its centre is a mean and needn't be a level. Weight in a distant band can pull a mark far out, and the centre too.", "The shares of the highest filled and the lowest empty state are means over any states that are degenerate with them. Those within 0.3 eV can differ, since a flatter band nearby can outweigh that state.", "The rest of the states lies in shells that aren't named, such as most elements' outer s, or in no orbital, as between the atoms. At the lowest empty state it is so large that the named shells are a poor description. Most metals' empty p shells aren't projected on, so their neighbours' counts and shares take in part of that weight.", "The remaining notes are on the crystal's structure and ground state.", "The gap in r²SCAN is typically 20 to 30% too narrow, by our tests."], "caution": "The crystal's structure or ground state is in some doubt; see the notes after the results.", "structure": {"cell": {"a": 6.989, "b": 6.154, "c": 7.522, "beta": 102.31}, "sites": [["K", "2e", 0.143, 0.25, 0.1706], ["K", "2e", 0.7144, 0.25, 0.4305], ["S", "2e", 0.1986, 0.25, 0.7384], ["S", "2e", 0.5292, 0.25, 0.8245], ["O", "2e", 0.1471, 0.25, 0.538], ["O", "4f", 0.1334, 0.0512, 0.8176], ["O", "4f", 0.4264, 0.5505, 0.2736]], "relaxed_in": "r²SCAN", "starting_structure": "a measured one from the Crystallography Open Database"}, "values": {"filled_shells": {"K 3p": {"electrons_per_atom": 6.0, "centre_eV": -12.26, "lower_mark_eV": -12.5, "upper_mark_eV": -11.9}, "S 3p": {"electrons_per_atom": 2.1, "centre_eV": -5.99, "lower_mark_eV": -9.8, "upper_mark_eV": -1.2}, "O 2p": {"electrons_per_atom": 4.8, "centre_eV": -3.72, "lower_mark_eV": -7.2, "upper_mark_eV": -1.5}}, "shares_within_0.3_eV_of_the_valence_band_top_percent": {"O 2p": 61, "S 3p": 23, "the rest": 16}, "shares_within_0.3_eV_of_the_conduction_band_bottom_percent": {"S 3p": 48, "O 2p": 24, "the rest": 28}, "shares_of_the_highest_filled_state_percent": {"O 2p": 61, "S 3p": 22, "the rest": 17}, "shares_of_the_lowest_empty_state_percent": {"S 3p": 40, "O 2p": 20, "the rest": 40}}, "ground_state": {"method": "r²SCAN", "program": "our DFT code", "energy_above_hull_meV_per_atom": 104, "magnetic_order": "none"}, "notes_on_the_results": {"notes": ["The highest energy at which K 3p holds most of the states is −12.03 eV, and the next band begins 0.35 eV above that.", "The remaining notes are on the crystal's structure and ground state.", "Learned potentials relaxed some other structures of this formula and put them higher, and DFT didn't calculate them, so one may still be lower."]}, "run_times": {"this_property": ["Our DFT code, r²SCAN single point with density of states (18 atoms, 4×4×4 k-mesh, 576-point k-mesh for the density of states): 27 s on 16 vCPUs (AMD EPYC)."]}}